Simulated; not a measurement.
{"formula": "Na3Er2BiS6", "space_group": "C2/m", "property": "relaxed structure and formation energy", "method": {"name": "r²SCAN", "program": "Our DFT code, and our DFT code for spin–orbit coupling", "known_error": "On compounds of trivalent lanthanides with 4f in the core in our tests, it missed measured volumes by 1.5% and five formation enthalpies by 0.1 eV per atom on average. Its competing phases and elements may have used any of our builds. Put on one zero, their energies agreed within 0.13 meV per atom in nine of ten, but about one magnetic run in fifty ended in another state."}, "notes": ["A learned potential took the relaxation's first steps, and DFT finished it. No distortion of lower symmetry was looked for, except any that an order of spins or orbitals brings, so the crystal may be unstable against one.", "The values with spin–orbit coupling rest on a further run, with no atom moved. All the others leave it out. In our tests on four compounds of Pb, formation energies lay 0.12 eV per atom below measured enthalpies on average without the coupling, and 0.03 below with it.", "The hull is built from a list of measured and predicted phases of these elements, in the same method. Most of those were relaxed by a learned potential and then loosely by DFT, which in a few left the potential's cell as it was.", "A label such as Na1 counts that element's sites, in the structure's order.", "Our list of phases has no other structure of this formula, so none was compared.", "Er is calculated as trivalent, with its 4f electrons held in the core, so their moment and levels are left out. Its PAW file is pslibrary's, regenerated with an added f projector that was set by agreement with VASP.", "Without spin–orbit coupling, the gap in r²SCAN of a compound of Pb, Bi or Po can be far wider than the real one, as it is in PbTe and Bi₂Te₃.", "With spin–orbit coupling a gap in r²SCAN is usually too narrow, so it needn't be nearer the real one than the gap without."], "values": {"formation_energy_eV_per_atom": -1.724, "energy_above_hull_meV_per_atom": 0, "band_gap_eV": 3.14, "gap_is_direct": false, "least_direct_gap_eV": 3.48, "density_g_per_cm3": 4.9, "volume_Å3_per_atom": 22.71, "magnetic_order_without_4f_moments": "none", "formation_energy_with_spin_orbit_eV_per_atom": -1.692, "band_gap_with_spin_orbit_eV": 2.67, "least_direct_gap_with_spin_orbit_eV": 2.71, "dimensions_of_bonding": 3, "is_polar": false, "nearest_neighbours_Å": {"Er–S": 2.72, "Bi–S": 2.81, "Na–S": 2.86}, "neighbours": {"Na1": "6 S (2 at 2.86 and 4 at 2.94 Å) [NaS₆ octahedron, angles 85 to 95°]", "Na2": "6 S (2 at 2.89, 2 at 2.91 and 2 at 2.94 Å) [NaS₆ octahedron, angles 84 to 96°]", "Er": "6 S (2 at 2.72 and 4 at 2.73 Å) [ErS₆ octahedron]", "Bi": "6 S at 2.81 Å [BiS₆ octahedron, angles 87 to 93°]", "S1": "2 Er at 2.73 Å, 1 Bi at 2.81 Å and 3 Na (1 at 2.86 and 2 at 2.91 Å)", "S2": "2 Er at 2.72 and 2.73 Å, 1 Bi at 2.81 Å and 3 Na (1 at 2.89 and 2 at 2.94 Å)"}, "shortest_distances_of_other_pairs_Å": {"Na–Na": 3.9, "Er–Er": 3.97, "Er–Bi": 3.97}, "lowest_mixture_of_other_formulas": [{"formula": "NaErS2", "space_group": "R-3m", "share_of_atoms": 0.667, "formation_energy_eV_per_atom": -2.147, "structure_is_from": "the Materials Project"}, {"formula": "NaBiS2", "space_group": "R-3m", "share_of_atoms": 0.333, "formation_energy_eV_per_atom": -0.878, "structure_is_from": "the Materials Project"}], "energy_above_that_mixture_meV_per_atom": 0}, "structure": {"cell": {"a": 6.889, "b": 11.933, "c": 7.018, "beta": 109.13}, "sites": [["Na", "2a", 0, 0, 0], ["Na", "4g", 0, 0.3367, 0], ["Er", "4h", 0, 0.1671, 0.5], ["Bi", "2d", 0, 0.5, 0.5], ["S", "4i", 0.2332, 0, 0.7297], ["S", "8j", 0.2483, 0.3284, 0.7295]], "relaxed_in": "r²SCAN", "before_relaxation": {"source": "a calculated one from the Alexandria database", "space_group": "C2/m", "cell": {"a": 6.924, "b": 11.995, "c": 7.089, "beta": 109.04}, "sites": [["Na", "2a", 0, 0, 0], ["Na", "4g", 0, 0.3368, 0], ["Er", "4h", 0, 0.1671, 0.5], ["Bi", "2d", 0, 0.5, 0.5], ["S", "4i", 0.2325, 0, 0.7282], ["S", "8j", 0.248, 0.3283, 0.728]]}}, "notes_on_the_results": {"notes": ["Through its 6 S, each Na shares edges with 6 Na, 4 Er and 2 Bi, and corners with 4 Er and 2 Bi. Through its 6 S, Er shares edges with 6 Na, 3 Er and 3 Bi, and corners with 6 Na. Through its 6 S, Bi shares edges with 6 Na and 6 Er, and corners with 6 Na.", "The formation energy is relative to bcc Na, hcp Er (with weak ferromagnetic 5d moments in r²SCAN; another order or stacking of that metal may lie slightly lower), rhombohedral Bi and orthorhombic S₈.", "Formation energies here have false steps from one lanthanide to the next. The energy above the hull mostly cancels these steps. These calculations overstate the lanthanides' contraction. In our r²SCAN tests against measured cells, insulators' volumes were typically 2% too large with Pr or Nd and 1 to 2% too small with Dy to Tm, against 0.5% too large with Y, La or Lu.", "No moments survive from a start with parallel spins.", "The band gap is indirect, from a point near k = (0.22, 0.17, 0.19) to the zone-boundary point k = (0, 1, 0). The least direct gap lies at a point near k = (0, 0.7, 0). Here k is in the reciprocal axes of the conventional cell.", "The earlier builds can't add it with PAW files that hold 4f electrons in the core. The two runs' gaps are 2.65 eV with the coupling and 3.13 eV without it, and the gap that is given adds that change to the ground state's own."]}, "run_times": {"relaxation_and_ground_state": ["The learned potential PET-OMat, first guess at the structure, which DFT may not use (12 atoms): 8 s on 4 vCPUs (Intel Xeon).", "Our DFT code, r²SCAN single point, 2 runs (12 atoms): 20 s (36 k-points, spin-polarised) and 48 s (160 k-points) on 4 vCPUs (Intel Xeon).", "Our DFT code, r²SCAN relaxation (12 atoms, 36 k-points, 5 steps): 39 s on 4 vCPUs (Intel Xeon).", "Our DFT code, r²SCAN single point with band energies (12 atoms, 36 k-points, bands at 65 k-points): 9 s on 16 vCPUs (Intel Xeon).", "Our DFT code, r²SCAN single point with band energies, 3 runs (12 atoms, 36 k-points): from 9 s (bands at 23 k-points) to 14 s (bands at 8 k-points) on 4 vCPUs (Intel Xeon), summing to 36 s.", "Our DFT code, r²SCAN single point with band energies (12 atoms, 3×3×3 k-mesh, bands at 13 k-points): 13 s on 4 vCPUs (Intel Xeon).", "Our DFT code, r²SCAN+SOC single point with band energies (12 atoms, 3×3×3 k-mesh, bands at 13 k-points, with a search for the band edges over many further k-points): 77 s on 4 vCPUs (Intel Xeon).", "Together these used 18 vCPU-minutes."]}}